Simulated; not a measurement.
{"formula": "RbKSnBr4", "space_group": "I4mm", "property": "effective masses", "method": {"name": "r²SCAN+rVV10 without spin–orbit coupling or phonons, as the bare bands' conductivity masses, averaged over each edge's carriers at 300 K", "program": "The DFT code and BoltzTraP2 26.3.1", "known_error": "In our tests against HSE06 with spin–orbit coupling, r²SCAN's mean masses were 8% off for the electrons of 12 semiconductors and 13% off for the holes of nine, which were mostly too light."}, "notes": ["A carrier's mass is the harmonic mean over directions.", "The distance to the next band is the least at one k-point, among the states within 0.1 eV of the edge.", "Spin–orbit coupling on its heavy atoms can change the masses markedly.", "Values are capped at 50 mₑ. A heavier mass is only rough, and the interpolation's noise can make it far too light.", "Coordinates of k are in the reciprocal axes of the conventional cell.", "The remaining notes are on the crystal's structure and ground state.", "The gap of a halide in r²SCAN+rVV10 is typically 25 to 35% too narrow, by our tests.", "With spin–orbit coupling a gap in r²SCAN+rVV10 is usually too narrow, so it needn't be nearer the real one than the gap without."], "structure": {"cell": {"a": 5.707, "c": 16.929}, "sites": [["Rb", "2a", 0, 0, 0], ["K", "2a", 0, 0, 0.2724], ["Sn", "2a", 0, 0, 0.6362], ["Br", "2a", 0, 0, 0.4606], ["Br", "2a", 0, 0, 0.8057], ["Br", "4b", 0, 0.5, 0.1399]], "relaxed_in": "r²SCAN+rVV10", "starting_structure": "a calculated one from the Alexandria database"}, "values": {"electron_mass_mₑ": 0.27, "electron_masses_by_direction_mₑ": {"in the ab plane": 0.18, "along c": 8.2}, "electron_density_of_states_mass_mₑ": 0.86, "effective_density_of_conduction_states_at_300_K_per_cm3": 2e+19, "conduction_bottom_at": "zone-boundary point k = (0.5, 0.5, 0)", "distance_to_the_next_conduction_band_eV": 0.0, "hole_mass_mₑ": 0.16, "hole_masses_by_direction_mₑ": {"in the ab plane": 0.1, "along c": "over 50"}, "hole_density_of_states_mass_mₑ": 0.62, "effective_density_of_valence_states_at_300_K_per_cm3": 1.2e+19, "valence_top_at": "zone-boundary point k = (0.5, 0.5, 0)", "distance_to_the_next_valence_band_eV": 2.27}, "ground_state": {"method": "r²SCAN+rVV10", "program": "dft", "energy_above_hull_meV_per_atom": 87, "magnetic_order": "none"}, "notes_on_the_results": {"notes": ["Holes, whose edge lies at the zone-boundary point k = (0.5, 0.5, 0): 0.10 mₑ in the ab plane and 3400 along c, with a harmonic mean of 0.16. Their density-of-states mass, with all bands and valleys, is 0.62 mₑ. At the edge's own wavevector, the next band lies 2.37 eV lower. Among the states within 0.1 eV of the edge, that vertical distance falls to about 2.27 eV."]}, "run_times": {"this_property": ["r²SCAN+rVV10 single point with band energies, 3 runs (7 atoms, 32 k-points): from 12 s (bands at 1 k-point) to 32 s (bands at 64 k-points) on 4 vCPUs (Intel Xeon), summing to 63 s.", "r²SCAN+rVV10 single point with band energies, 4 runs (7 atoms, 32 k-points): from 13 s (bands at 260 k-points) to 27 s (bands at 320 k-points) on 16 vCPUs (Intel Xeon), summing to 71 s.", "BoltzTraP2, band interpolation and Boltzmann transport (7 atoms, 3 bands, 489 irreducible k-points): 9 s on 4 vCPUs (AMD EPYC).", "Together these used 24 vCPU-minutes."]}}